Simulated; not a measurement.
{"step": "CH3C(CH2)(CH3)NH2* → CH3C(CH)(CH3)NH2* + H*", "face": "Ir(111)", "about": "Part of a network of reactions for the thermal atomic layer deposition of Ir on itself. The slab was cut from the crystal at rev-vdW-DF2's lattice (a = 3.859 Å), and is 11.1 Å thick, with its lowest 67% of atoms held. In rev-vdW-DF2's tests of this slab with Cl, CO and an adatom, a finer k-mesh than the energies' moved an energy of adsorption by up to 0.02 eV (1.0%), a wider cell (where the site was the same) by 0.05 eV (2.3%), and more held layers by 0.06 eV (2.9%), where the percentages are of those energies' mean size.", "method": "Plane-wave PAW DFT in our DFT code. rev-vdW-DF2 made the structures and vibrations, from starts that learned potentials proposed, and r²SCAN+rVV10, optB88-vdW and RPBE are single points on those structures. optB88-vdW is close kin to rev-vdW-DF2, so their agreement shows little, and RPBE has no dispersion, so it binds large fragments too weakly. A star marks what is adsorbed. Each fragment is alone in its cell on a clean face, where a film that grows is crowded and rough. Energies are electronic, with no zero-point energy unless they say so. The slab is Ir96, with its lowest 64 atoms held, in a cell of 1.03 nm² by 30 Å, with a dipole correction. Its k-mesh is 2×2 shifted for structures and 3×3 shifted for energies, which are extrapolated from a Gaussian smearing of 0.2 eV. Each energy had a search for lower electronic states. rev-vdW-DF2's also tested for a magnet, and the other methods have spin only where it found one. Wavenumbers are with the slab held still, so by the reduced mass the stretch of a bond to one of its atoms is too low, by up to about half where that atom is much the lighter. Reactants and products are each at their lowest found, and apart, from runs that aren't among those timed here. Atoms count as bonded within 1.22 times the sum of their covalent radii plus 0.1 Å, and hollows of different stacking aren't told apart.", "search": "The learned potential PET-MAD began 18 scans and 40 guesses with the bonds half made, and refined the lowest, which it also tried at 24 other places. Another learned potential climbed from 32 copies of the lowest tops. DFT tried 1 of the lowest paths, and a lower one may exist. Moves between sites and conformers are taken to be faster than the step. One calculator jumped between all these structures, which is the likely cause of any warning on its trajectory's energy.", "known_errors": ["Against 15 barriers of small molecules on Ru, Rh, Ir and NiAl, derived from measurements (three are those of functionals that match molecular beams, one of them RPBE), the mean absolute error was 0.41 eV (46% of the mean size) in rev-vdW-DF2, 0.50 (55%) in r²SCAN+rVV10, 0.35 (39%) in optB88-vdW and 0.16 (18%) in RPBE. On average rev-vdW-DF2 put the 7 from the gas 0.56 eV (77%) too low, the 5 splittings on the surface 0.29 eV (31%) too low and the 3 recombinations 0.28 eV (22%) too high. In rev-vdW-DF2, 29 differences between them of over 0.2 eV (0.87 on average) were 58% off, and 86% had the right sign. So rev-vdW-DF2 missed our pass mark (0.2 eV and 25%, with differences under 50% off and 85% right in sign). RPBE met it. Trends between faces are barely tested. No measured case had a halogen, a precursor or a large ligand, or was on Mo or a silicide.", "A random 162 steps were searched again on PET-MAD alone, about three times as hard and from another seed. In rev-vdW-DF2 its top was over 0.1 eV lower (about 14% of a typical barrier) in 24, and that much higher in 11. Only 10 of the lower ones were converged saddles that lead to the products, and those were at most 0.5 eV lower.", "As a test of the program alone, VASP made r²SCAN+rVV10 single points on the same structures for 1099 steps of smaller fragments without spin. Its barriers differed from our DFT code's by a mean 0.004 eV (0.6% of their mean size), and by at most 0.03."], "outcome": "The top is a saddle that was converged on DFT's forces, with a negative curvature along its mode. DFT relaxations from its two sides gave the structures before and after it. Those could stop at 0.05 eV/Å, so either may be a shelf and no true minimum.", "top_above_the_reactants_eV": {"rev-vdW-DF2": 0.37, "r²SCAN+rVV10": 0.31, "optB88-vdW": 0.47, "RPBE": 0.46, "range": "0.16 eV, 40% of their mean size (0.16 eV without RPBE)"}, "reaction_energy_eV": {"rev-vdW-DF2": -0.25, "r²SCAN+rVV10": -0.32, "optB88-vdW": -0.17, "RPBE": -0.16, "range": "0.16 eV, 71% of their mean size (0.15 eV without RPBE)", "signs": "agree"}, "rates": {"about": "By transition-state theory, at kT/h over the highest in free energy of the top and the two sides, with no tunnelling, diffusion or count of equivalent paths. Where two fragments meet, a constant is per site, and is to be multiplied by both coverages. The adsorbate's atoms vibrate harmonically on a rigid slab, with imaginary modes and those under 50 cm⁻¹ raised to that, which understates the entropy of what is loosely bound.", "°C": [200, 300, 400], "forward": {"rev-vdW-DF2_zero_point_change_to_the_top_eV": -0.11, "rev-vdW-DF2_prefactor_over_the_top_at_300_°C_per_s": "5.3e+12", "log10_rate_constant_per_s": {"rev-vdW-DF2": [10.0, 10.5, 10.9], "r²SCAN+rVV10": [10.6, 11.0, 11.3], "optB88-vdW": [8.9, 9.6, 10.1], "RPBE": [8.9, 9.7, 10.2], "range": [1.7, 1.4, 1.2], "range_without_RPBE": [1.7, 1.4, 1.2]}}, "backward": {"rev-vdW-DF2_zero_point_change_to_the_top_eV": -0.01, "rev-vdW-DF2_prefactor_over_the_top_at_300_°C_per_s": "4.6e+12", "log10_rate_constant_per_s": {"rev-vdW-DF2": [6.2, 7.3, 8.1], "r²SCAN+rVV10": [6.1, 7.2, 8.1], "optB88-vdW": [5.8, 7.0, 7.9], "RPBE": [6.1, 7.2, 8.0], "range": [0.4, 0.3, 0.2], "range_without_RPBE": [0.4, 0.3, 0.2]}}}, "in_rev-vdW-DF2": {"apart": {"CH3C(CH2)(CH3)NH2*": "C to 1 Ir; N to 1 Ir", "CH3C(CH)(CH3)NH2*": "C to 2 Ir; N to 1 Ir", "H*": "H to 1 Ir"}, "along_the_path": {"before": {"eV_against_the_top_on_the_structures_mesh": -0.34, "parting_C1–H3_Å": 1.1, "bonded": "C to 1 Ir; N to 1 Ir"}, "top": {"eV_against_the_top_on_the_structures_mesh": 0.0, "parting_C1–H3_Å": 1.47, "bonded": "C to 2 Ir; H to 1 Ir; N to 1 Ir"}, "after": {"eV_against_the_top_on_the_structures_mesh": -0.51, "parting_C1–H3_Å": 2.84, "bonded": "C to 2 Ir; H to 2 Ir; N to 1 Ir"}}, "at_the_top": {"bonds_to_the_slab_Å": {"C1–Ir(s)": [2.09, 2.24], "H3–Ir(s)": [1.66], "N13–Ir(s)": [2.14]}, "own_bonds_Å": {"C1–C4": 1.54, "C4–C5": 1.53, "C4–C9": 1.54, "C4–N13": 1.5}, "bader_charge_e": 0.06, "bader_charges_e": {"C1": -0.21, "C4": 0.32, "C5": 0.01, "C9": 0.01, "N13": -0.94}, "work_function_eV": {"clean": 5.75, "with_it": 4.23}, "d_band_centre_of_the_bonded_atoms_when_clean_eV": -2.13, "largest_move_of_a_slab_atom_Å": 0.15, "wavenumbers_cm-1": "656i 72 99 120 210 236 252 268 324 375 422 458 548 590 629 651 768 894 912 924 985 1013 1054 1063 1123 1200 1230 1259 1347 1369 1422 1430 1445 1452 1558 1979 2924 2926 2938 2991 3001 3016 3021 3311 3378", "structure_Å": "C1 0.00 0.00 1.80; H2 0.12 -0.96 2.33; H3 -1.46 -0.18 1.79; C4 0.09 1.13 2.84; C5 1.50 1.17 3.43; H6 2.24 1.44 2.66; H7 1.55 1.89 4.26; H8 1.78 0.18 3.82; C9 -0.94 0.92 3.96; H10 -1.97 0.93 3.56; H11 -0.78 -0.05 4.46; H12 -0.86 1.71 4.72; N13 -0.19 2.45 2.18; H14 0.46 3.17 2.51; H15 -1.14 2.77 2.41; Ir(s) -1.51 0.06 0.15; Ir(s) 1.22 0.05 0.10; Ir(s) -0.14 2.48 0.04"}}, "run_times": ["a search for a fragment's poses with the learned potential PET-MAD (111 atoms): 816 s on 16 vCPUs (AMD EPYC).", "a search for a step's saddles with the learned potential PET-MAD (111 atoms): 1,806 s on 16 vCPUs (AMD EPYC).", "rev-vdW-DF2 search for a saddle and its ends in our DFT code, with the learned potential PET-MAD choosing the steps (111 atoms): 1,125 s on 16 vCPUs (AMD EPYC).", "rev-vdW-DF2 relaxation of a slab in our DFT code (96 atoms): 58 s on 16 vCPUs (AMD EPYC).", "rev-vdW-DF2 single point on a slab in our DFT code, with a search for lower electronic states, 3 runs (96 to 111 atoms): 37 to 839 s each on 16 vCPUs (AMD EPYC).", "r²SCAN+rVV10 single point on a slab in our DFT code, with a search for lower electronic states, 2 runs (96 to 111 atoms): 276 to 399 s each on 16 vCPUs (AMD EPYC).", "optB88-vdW single point on a slab in our DFT code, with a search for lower electronic states, 2 runs (96 to 111 atoms): 70 to 103 s each on 16 vCPUs (AMD EPYC).", "RPBE single point on a slab in our DFT code, with a search for lower electronic states, 2 runs (96 to 111 atoms): 52 to 85 s each on 16 vCPUs (AMD EPYC).", "searches for saddles and their ends with a learned potential, and not DFT (111 atoms): 11 s on one shared H100.", "rev-vdW-DF2 force constants of an adsorbate by finite differences in our DFT code, 3 runs (111 atoms): 975 to 1,314 s each on 16 vCPUs (AMD EPYC)."]}